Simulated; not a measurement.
{"formula": "AgTe", "space_group": "Pnma", "property": "the gap and the moments in a hybrid functional", "method": {"name": "a hybrid functional, starting from the crystal as relaxed in r²SCAN+rVV10", "program": "dft", "settings": {"hybrid": "B3LYP"}, "run_in": "B3LYP", "as_run": ["The DFT code calculated the crystal as relaxed in r²SCAN+rVV10, with no atom moved, in B3LYP, which has 20% exact exchange at every range, with parameters fitted to molecules."], "in_general": "Bands and any moments are made self-consistent in the hybrid from the ground state's magnetic order, with atoms held and without spin–orbit coupling. The less a crystal screens, the more exact exchange it needs. In our tests against 125 nonmagnetic solids' measured gaps, HSE06 was mostly nearer where PBE0 gave under 5 eV, which averaged 0.5 too wide. PBE0 was nearer above. Beyond 6.5 eV both fell short. The DFT code gives the levels and the moments, and our own scripts find the band edges among them.", "caveats": ["Spin–orbit coupling, which is left out, may narrow this gap. In our tests on 257 tellurides, pooled over methods from PBE and r²SCAN to hybrids and G₀W₀, it took 0.2 eV off the gap in the median, and up to 0.6."]}, "notes": ["The DFT code calculated the crystal as relaxed in r²SCAN+rVV10, with no atom moved, in B3LYP, which has 20% exact exchange at every range, with parameters fitted to molecules."], "structure": {"cell": {"a": 19.889, "b": 8.942, "c": 4.656}, "sites": [["Ag", "4c", 0.0579, 0.25, 0.2106], ["Ag", "4c", 0.3457, 0.25, 0.2152], ["Ag", "8d", 0.0688, 0.0039, 0.6088], ["Te", "4c", 0.2402, 0.25, 0.8106], ["Te", "4c", 0.4747, 0.25, 0.7989], ["Te", "8d", 0.1586, 0.0227, 0.069]], "relaxed_in": "r²SCAN+rVV10", "starting_structure": "a measured one from the Crystallography Open Database"}, "values": {"band_gap_by_B3LYP_in_eV": 1.19}, "notes_on_the_results": {"notes": ["Band gap (B3LYP): 1.19 eV, indirect, from a point near k = (0, 0, 0.11) to Γ. At their nearest, the two edges' k-points lie 0.15 Å⁻¹ apart. The least direct gap is 1.21 eV, at Γ. Spin–orbit coupling, which is left out, may narrow this gap. In our tests on 257 tellurides, pooled over methods from PBE and r²SCAN to hybrids and G₀W₀, it took 0.2 eV off the gap in the median, and up to 0.6. r²SCAN+rVV10's own gap is 0.54 eV, and its least direct gap is 0.57 eV. Here k is in the reciprocal axes of the conventional cell."]}, "run_times": {"this_calculation": ["B3LYP single point (32 atoms, 15 k-points): 58 s on 32 vCPUs (AMD EPYC).", "B3LYP single point with band energies (32 atoms, 15 k-points, bands at 9 k-points): 1.9 min on 32 vCPUs (AMD EPYC).", "Together these used 92 vCPU-minutes."]}}